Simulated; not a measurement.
{"material": "P6₃/mmc Ta₂AlC(0001) on P6₃/mmc Ti(0001)", "family": "joints between two conductors", "design": {"substrate": "Ti", "film": "Ta2AlC", "fit": 1}, "method": "One abrupt interface between two stoichiometric slabs in vacuum, at 0 K, with the film strained to the substrate. Indices are on the axes of each space group's standard setting. Each crystal was relaxed beforehand in r²SCAN+rVV10 in VASP. The learned potential PET-MAD ranked its faces and endings, and with D3 chose the arrangement, and but for magnetic metals and some other magnets set the film's thinning and inner displacements and each slab's far face, which DFT holds as they are. r²SCAN+rVV10 in our DFT code (PAW, 480 eV, dipole correction) relaxed up to 6 Å on each side of the interface, and the same atoms of each slab alone, for up to three pairs of endings. The values are those of the pair with the highest work of separation less the cost of its two cuts, which is the potential's less what the bare slabs gain in DFT.", "check_against_measurements": {"summary": "The works were compared with published values for 30 pairs. The 6 pairs of solid elements, whose values rest on estimated surface energies, were 0.27 J/m² off (root mean square), but the 24 of a metal on a carbide, nitride or boride, mostly measured as liquid drops and then raised by 28% (the median by which the solid metals' calculated surface energies exceed their liquids' measured surface tensions), were 1.3 J/m² too high on average, and their differences hardly beat predicting none (1.15 against 1.26 J/m²). The work functions of 41 faces, nearly all of elements, were 0.31 eV off, and 0.11 eV too low on average. Works between other compounds, and the distance, are unchecked. About a fifth of the library was added after this comparison: most of its magnets, ordered alloys and semimetals, every crystal of over 24 atoms, and those with Pr, Nd or a noble gas.", "properties": {"work of separation": {"bar": "missed, with an error in a change of 1.18 J/m², against a bar of 0.45 and 1.44 for predicting no change", "least_change_taken_as_resolved": "1.45 J/m²"}, "contact potential": {"bar": "missed, with an error in a change of 0.41 eV, against a bar of 0.30 and 0.82 for predicting no change", "least_change_taken_as_resolved": "0.45 eV"}}}, "warnings": ["Nothing tests how far the two crystals would react in time, or whether this interface could be grown. Other faces, endings or oxygen contents can give very different values."], "substrate": {"formula": "Ti", "space_group": "P6_3/mmc", "lattice_lengths_A": [2.93, 2.93, 4.638], "face": "(0001)", "cells_in_the_ending": 1, "outer_planes_before_relaxing": "Ti, Ti at 2.3 Å", "bare_work_function_eV": 4.69}, "film": {"formula": "Ta2AlC", "space_group": "P6_3/mmc", "lattice_lengths_A": [3.068, 3.068, 13.912], "face": "(0001)", "cells_in_the_ending": 1, "outer_planes_before_relaxing": "Ta, C at 1.3 Å, Ta at 2.5 Å", "on_the_relaxed_bare_face": "each element's outermost atom lies at a depth of 0.0 Å for Ta, 1.2 Å for C and 4.7 Å for Al", "note": "The lattice lengths are the unstrained crystal's, and the bare levels the strained film's.", "bare_work_function_eV": 5.17}, "fit": "12 cells of Ta₂AlC(0001) on 13 of Ti(0001), with [1-100] along [7-5-20], in 96.7 Å² and 161 atoms; the film is strained by −0.6% and −0.6% in the plane and +0.9% along its normal", "values": {"work_of_separation_J_per_m2": 5.1, "shortest_distance_across_A": 2.69, "contact_potential_eV": 0.48}, "standard_errors": {}, "definitions": {"work_of_separation_J_per_m2": "The energy to part the interface into two relaxed slabs, with the film still strained.", "shortest_distance_across_A": "The shortest distance between an atom of the substrate and one of the film.", "contact_potential_eV": "The film's work function less the substrate's, on the bare faces that join."}, "search": ["the learned potential PET-MAD, with D3's dispersion, relaxed 32 placings of 2 pairs of endings, and has a work of separation of 5.48 J/m² for this one", "Ti ends, before relaxing and in one cell of its face, in Ti, Ti at 2.3 Å", "Ta₂AlC ends, before relaxing and in one cell of its face, in Ta, C at 1.3 Å, Ta at 2.5 Å"], "other_endings": ["in the same DFT with Ta₂AlC ending in Al, Ta at 2.2 Å, which ranks 1.07 J/m² behind: contact potential −0.37 eV and work of separation 4.10 J/m², with a bare work function of 4.31 eV for Ta₂AlC and Al–Ti nearest across (its joined cell's furthest atom, of Al, moved 0.70 Å)"], "bonding": "shortest distance across 2.69 Å (Ta–Ti, the film's atom first); contacts within 1.17 times their covalent radii and 0.7 Å of both atoms' shortest: Ta–Ti 27.9 per nm² at 2.69–3.19 Å", "structure": {"cell_A": [[-2.93, 10.15, 0.0], [-7.325, -7.612, 0.0], [0.0, 0.0, 38.4]], "symbols": "Ti Ti Ti Ti Ti Ti Ti Ti Ti Ti Ti Ti Ti Ti Ti Ti Ti Ti Ti Ti Ti Ti Ti Ti Ti Ti Ti Ti Ti Ti Ti Ti Ti Ti Ti Ti Ti Ti Ti Ti Ti Ti Ti Ti Ti Ti Ti Ti Ti Ti Ti Ti Ti Ti Ti Ti Ti Ti Ti Ti Ti Ti Ti Ti Ti Al Ta C Ta Al Ta C Ta Al Ta C Ta Al Ta C Ta Al Ta C Ta Al Ta C Ta Al Ta C Ta Al Ta C Ta Al Ta C Ta Al Ta C Ta Al Ta C Ta Al Ta C Ta Al Ta C Ta Al Ta C Ta Al Ta C Ta Al Ta C Ta Al Ta C Ta Al Ta C Ta Al Ta C Ta Al Ta C Ta Al Ta C Ta Al Ta C Ta Al Ta C Ta Al Ta C Ta", "substrate_atoms": 65, "positions_from_the_learned_potential_A": [[-4.4, -4.23, 7.53], [-5.86, -3.38, 9.7], [-4.39, -4.23, 12.06], [-5.76, -3.36, 14.36], [-7.07, 5.83, 16.66], [-5.87, -1.69, 7.53], [-7.32, -0.85, 9.7], [-5.86, -1.69, 12.06], [-7.27, -0.91, 14.37], [-5.68, -1.72, 16.72], [-7.33, 0.85, 7.53], [-8.79, 1.69, 9.7], [-7.32, 0.85, 12.06], [-8.8, 1.59, 14.35], [-7.43, 0.68, 16.72], [-2.94, -1.69, 7.53], [-4.39, -0.85, 9.7], [-2.93, -1.69, 12.06], [-4.37, -0.78, 14.37], [-2.93, -1.51, 16.68], [-4.4, 0.85, 7.53], [-5.86, 1.69, 9.7], [-4.39, 0.85, 12.06], [-5.92, 1.67, 14.37], [-4.47, 1.01, 16.72], [-5.87, 3.38, 7.53], [-7.32, 4.23, 9.7], [-5.86, 3.38, 12.06], [-7.39, 4.21, 14.4], [-6.0, 3.28, 16.68], [-1.47, 0.85, 7.53], [-2.93, 1.69, 9.7], [-1.46, 0.85, 12.06], [-3.0, 1.75, 14.36], [-1.6, 1.24, 16.58], [-2.94, 3.38, 7.53], [-4.39, 4.23, 9.7], [-2.93, 3.38, 12.06], [-4.47, 4.25, 14.39], [-2.95, 3.63, 16.66], [-4.4, 5.92, 7.53], [-5.86, 6.77, 9.7], [-4.39, 5.92, 12.06], [-5.78, 6.83, 14.38], [-4.38, 5.92, 16.69], [-8.8, 3.38, 7.53], [-7.32, -5.92, 9.7], [-8.79, 3.38, 12.06], [-7.32, -5.93, 14.34], [-9.05, 3.05, 16.58], [-7.33, -4.23, 7.53], [-1.46, 4.23, 9.7], [-7.32, -4.23, 12.06], [-1.4, 4.16, 14.4], [-6.89, -4.33, 16.59], [-8.8, -1.69, 7.53], [-2.93, 6.77, 9.7], [-8.79, -1.69, 12.06], [-2.9, 6.67, 14.39], [-8.62, -1.8, 16.68], [-2.94, 8.46, 7.53], [-1.46, -0.85, 9.7], [-2.93, 8.46, 12.06], [-1.43, -0.78, 14.4], [-3.13, 8.3, 16.66], [-6.1, 6.33, 30.87], [-4.88, 7.61, 28.64], [-3.66, -2.12, 27.38], [-6.1, 6.34, 26.1], [-4.88, 7.61, 23.86], [-6.12, 6.34, 21.65], [-3.66, -2.12, 20.37], [-4.87, 7.58, 19.12], [-9.76, 2.53, 30.87], [-8.55, 3.8, 28.64], [-7.32, -5.93, 27.38], [-9.77, 2.53, 26.1], [-8.55, 3.8, 23.86], [-9.75, 2.56, 21.62], [-7.32, -5.92, 20.3], [-8.49, 3.88, 19.08], [-3.17, 7.18, 30.87], [-9.28, 0.84, 28.64], [-3.66, 8.87, 27.38], [-3.17, 7.18, 26.1], [-9.28, 0.84, 23.86], [-3.17, 7.2, 21.65], [-3.63, 8.87, 20.37], [-9.22, 0.85, 19.1], [-3.9, 4.22, 30.87], [-2.69, 5.49, 28.64], [-4.39, 5.91, 27.38], [-3.91, 4.22, 26.1], [-2.69, 5.49, 23.86], [-3.9, 4.21, 21.65], [-4.39, 5.92, 20.42], [-2.71, 5.5, 19.12], [-6.83, 3.37, 30.87], [-5.62, 4.65, 28.64], [-7.32, 5.07, 27.38], [-6.84, 3.38, 26.1], [-5.62, 4.65, 23.86], [-6.83, 3.39, 21.63], [-7.33, 5.1, 20.37], [-5.59, 4.67, 19.12], [-7.56, 0.41, 30.87], [-6.35, 1.69, 28.64], [-8.06, 2.11, 27.38], [-7.57, 0.42, 26.1], [-6.35, 1.69, 23.86], [-7.57, 0.44, 21.62], [-8.04, 2.15, 20.33], [-6.32, 1.71, 19.09], [-8.29, -2.55, 30.87], [-7.08, -1.27, 28.64], [-8.79, -0.85, 27.38], [-8.3, -2.54, 26.1], [-7.08, -1.27, 23.86], [-8.31, -2.54, 21.64], [-8.79, -0.85, 20.37], [-7.1, -1.26, 19.09], [-4.63, 1.26, 30.87], [-3.42, 2.53, 28.64], [-5.13, 2.95, 27.38], [-4.64, 1.26, 26.1], [-3.42, 2.53, 23.86], [-4.62, 1.25, 21.62], [-5.12, 2.96, 20.37], [-3.43, 2.48, 19.1], [-5.36, -1.7, 30.87], [-4.15, -0.43, 28.64], [-5.86, -0.01, 27.38], [-5.37, -1.7, 26.1], [-4.15, -0.43, 23.86], [-5.39, -1.7, 21.63], [-5.86, -0.0, 20.34], [-4.14, -0.46, 19.09], [-6.1, -4.66, 30.87], [-4.88, -3.39, 28.64], [-6.59, -2.97, 27.38], [-6.1, -4.66, 26.1], [-4.88, -3.39, 23.86], [-6.13, -4.66, 21.62], [-6.63, -2.97, 20.33], [-4.92, -3.35, 19.1], [-1.7, 2.1, 30.87], [-7.81, -4.23, 28.64], [-2.2, 3.8, 27.38], [-1.71, 2.11, 26.1], [-7.81, -4.24, 23.86], [-1.69, 2.09, 21.62], [-2.22, 3.78, 20.37], [-7.91, -4.23, 19.08], [-2.43, -0.86, 30.87], [-1.22, 0.42, 28.64], [-2.93, 0.84, 27.38], [-2.44, -0.85, 26.1], [-1.22, 0.42, 23.86], [-2.43, -0.86, 21.64], [-2.9, 0.81, 20.33], [-1.18, 0.34, 19.08]], "relaxed_positions_A": [[-4.4, -4.23, 7.53], [-5.86, -3.38, 9.7], [-4.39, -4.23, 12.06], [-5.8, -3.36, 14.36], [-7.21, 5.78, 16.64], [-5.87, -1.69, 7.53], [-7.32, -0.85, 9.7], [-5.86, -1.69, 12.06], [-7.29, -0.88, 14.36], [-5.7, -1.7, 16.72], [-7.33, 0.85, 7.53], [-8.79, 1.69, 9.7], [-7.32, 0.85, 12.06], [-8.81, 1.62, 14.36], [-7.42, 0.72, 16.72], [-2.94, -1.69, 7.53], [-4.39, -0.85, 9.7], [-2.93, -1.69, 12.06], [-4.39, -0.79, 14.35], [-2.97, -1.58, 16.65], [-4.4, 0.85, 7.53], [-5.86, 1.69, 9.7], [-4.39, 0.85, 12.06], [-5.91, 1.67, 14.35], [-4.46, 0.99, 16.71], [-5.87, 3.38, 7.53], [-7.32, 4.23, 9.7], [-5.86, 3.38, 12.06], [-7.35, 4.22, 14.37], [-5.94, 3.3, 16.66], [-1.47, 0.85, 7.53], [-2.93, 1.69, 9.7], [-1.46, 0.85, 12.06], [-2.99, 1.73, 14.36], [-1.59, 1.06, 16.56], [-2.94, 3.38, 7.53], [-4.39, 4.23, 9.7], [-2.93, 3.38, 12.06], [-4.42, 4.24, 14.41], [-2.87, 3.56, 16.65], [-4.4, 5.92, 7.53], [-5.86, 6.77, 9.7], [-4.39, 5.92, 12.06], [-5.84, 6.78, 14.41], [-4.4, 5.92, 16.73], [-8.8, 3.38, 7.53], [-7.32, -5.92, 9.7], [-8.79, 3.38, 12.06], [-7.33, -5.92, 14.35], [-8.92, 3.18, 16.56], [-7.33, -4.23, 7.53], [-1.46, 4.23, 9.7], [-7.32, -4.23, 12.06], [-1.45, 4.22, 14.37], [-7.09, -4.22, 16.55], [-8.8, -1.69, 7.53], [-2.93, 6.77, 9.7], [-8.79, -1.69, 12.06], [-2.94, 6.74, 14.41], [-8.68, -1.71, 16.65], [-2.94, 8.46, 7.53], [-1.46, -0.85, 9.7], [-2.93, 8.46, 12.06], [-1.46, -0.82, 14.37], [-3.12, 8.42, 16.65], [-6.09, 6.34, 30.9], [-4.88, 7.61, 28.67], [-3.66, -2.12, 27.41], [-6.1, 6.34, 26.13], [-4.88, 7.61, 23.89], [-6.12, 6.34, 21.67], [-3.66, -2.11, 20.41], [-4.88, 7.59, 19.15], [-9.76, 2.53, 30.9], [-8.54, 3.81, 28.67], [-7.32, -5.92, 27.41], [-9.76, 2.54, 26.13], [-8.54, 3.81, 23.89], [-9.76, 2.55, 21.65], [-7.32, -5.92, 20.35], [-8.5, 3.85, 19.13], [-3.16, 7.19, 30.9], [-9.28, 0.85, 28.67], [-3.66, 8.88, 27.41], [-3.17, 7.19, 26.13], [-9.28, 0.85, 23.89], [-3.17, 7.2, 21.67], [-3.64, 8.87, 20.4], [-9.22, 0.84, 19.14], [-3.9, 4.22, 30.9], [-2.68, 5.5, 28.67], [-4.39, 5.92, 27.41], [-3.9, 4.23, 26.13], [-2.68, 5.5, 23.89], [-3.9, 4.22, 21.67], [-4.39, 5.92, 20.44], [-2.71, 5.51, 19.15], [-6.83, 3.38, 30.9], [-5.61, 4.65, 28.67], [-7.32, 5.07, 27.41], [-6.83, 3.38, 26.13], [-5.61, 4.65, 23.89], [-6.83, 3.38, 21.66], [-7.33, 5.1, 20.4], [-5.6, 4.67, 19.16], [-7.56, 0.42, 30.9], [-6.35, 1.69, 28.67], [-8.05, 2.11, 27.41], [-7.57, 0.42, 26.13], [-6.35, 1.69, 23.89], [-7.57, 0.44, 21.66], [-8.04, 2.14, 20.38], [-6.32, 1.7, 19.12], [-8.29, -2.54, 30.9], [-7.08, -1.27, 28.67], [-8.79, -0.85, 27.41], [-8.3, -2.54, 26.13], [-7.08, -1.27, 23.89], [-8.3, -2.53, 21.66], [-8.79, -0.85, 20.41], [-7.1, -1.25, 19.11], [-4.63, 1.26, 30.9], [-3.42, 2.54, 28.67], [-5.12, 2.96, 27.41], [-4.64, 1.27, 26.13], [-3.42, 2.54, 23.89], [-4.63, 1.26, 21.66], [-5.13, 2.96, 20.41], [-3.45, 2.5, 19.14], [-5.36, -1.7, 30.9], [-4.15, -0.42, 28.67], [-5.86, -0.0, 27.41], [-5.37, -1.69, 26.13], [-4.15, -0.42, 23.89], [-5.39, -1.69, 21.66], [-5.86, -0.0, 20.38], [-4.15, -0.45, 19.11], [-6.09, -4.66, 30.9], [-4.88, -3.38, 28.67], [-6.59, -2.96, 27.41], [-6.1, -4.65, 26.13], [-4.88, -3.38, 23.89], [-6.12, -4.65, 21.65], [-6.62, -2.96, 20.38], [-4.91, -3.33, 19.14], [-1.7, 2.11, 30.9], [-7.81, -4.23, 28.67], [-2.19, 3.8, 27.41], [-1.71, 2.11, 26.13], [-7.81, -4.23, 23.89], [-1.7, 2.1, 21.65], [-2.22, 3.79, 20.39], [-7.88, -4.22, 19.12], [-2.43, -0.85, 30.9], [-1.22, 0.42, 28.67], [-2.93, 0.84, 27.41], [-2.44, -0.85, 26.13], [-1.22, 0.42, 23.89], [-2.44, -0.85, 21.66], [-2.92, 0.82, 20.38], [-1.2, 0.36, 19.12]], "largest_force_eV_per_A": 0.01}, "run_times": ["structure search with the learned potential PET-MAD and D3 (161 atoms): 217 s on 16 vCPUs (AMD EPYC).", "r²SCAN+rVV10 relaxation of a slab in our DFT code, 5 runs (65 to 161 atoms): 60 to 2,127 s each on 16 vCPUs (Intel Xeon).", "r²SCAN+rVV10 single point of a slab in our DFT code, 2 runs (161 atoms): 196 to 503 s each on 60 vCPUs (AMD EPYC, Intel Xeon).", "r²SCAN+rVV10 single point of a slab in our DFT code, 3 runs (65 to 96 atoms): 44 to 182 s each on 16 vCPUs (Intel Xeon)."]}